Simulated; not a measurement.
{"formula": "Sc6Ge2TeS3", "space_group": "C2/m", "property": "plasma frequency and Fermi velocity", "method": {"name": "r²SCAN", "program": "The DFT code and BoltzTraP2 26.3.1", "known_error": "In our tests on 28 metals, its plasma frequencies missed the measured ones by 13% in the median and were mostly too high, most of all in the magnets Fe and FeSn, at 1.7 and 2.6 times the measured."}, "notes": ["BoltzTraP2 interpolated the bands from 614 irreducible k-points. The sums over the Fermi surface are at 300 K, without spin–orbit coupling. The plasma frequency is Drude's, unscreened. All electrons are taken to have one mean free path λ, which isn't calculated. Correlations that make electrons heavier are left out."], "structure": {"cell": {"a": 16.748, "b": 3.83, "c": 7.746, "beta": 103.15}, "sites": [["Sc", "4i", 0.1677, 0, 0.5836], ["Sc", "4i", 0.1758, 0, 0.0977], ["Sc", "4i", 0.4964, 0, 0.7195], ["Ge", "4i", 0.3328, 0, 0.6645], ["Te", "2a", 0, 0, 0], ["S", "2c", 0, 0, 0.5], ["S", "4i", 0.336, 0, 0.1646]], "relaxed_in": "r²SCAN", "starting_structure": "a calculated one from the Alexandria database"}, "values": {"plasma_frequency_eV": 3.28, "rms_fermi_velocity_1e5_m_per_s": 5.27, "resistivity_times_mean_free_path_1e-16_ohm_m2": 25.2, "lowest_plasma_frequency_eV": 2.58, "highest_plasma_frequency_eV": 3.59, "resistivity_times_mean_free_path_along_best_axis_1e-16_ohm_m2": 20.1, "resistivity_times_mean_free_path_along_worst_axis_1e-16_ohm_m2": 39.5}, "ground_state": {"method": "r²SCAN", "program": "dft", "energy_above_hull_meV_per_atom": 52, "magnetic_order": "none"}, "notes_on_the_results": {"notes": ["The plasma frequency is 3.59 eV along b, 3.58 at 5° from the normal to the bc plane and 2.58 at 5° from c, with a root mean square of 3.28. On their own k-mesh, these sums have 0.30 states per eV and atom at the Fermi level.", "The resistivity times λ is 20.1 × 10⁻¹⁶ Ω m² along b, 22.7 at 3° from the normal to the bc plane and 39.5 at 3° from c, with a harmonic mean of 25.2."]}, "run_times": {"this_property": ["r²SCAN single point with band energies, 5 runs (12 atoms, 200 k-points): from 12 s (bands at 86 k-points) to 28 s (bands at 614 k-points) on 16 vCPUs (AMD EPYC), summing to 1.7 min.", "BoltzTraP2, band interpolation and Boltzmann transport, 3 runs (12 atoms, 5 bands): from 3 s (86 irreducible k-points) to 3 s (614 irreducible k-points) on 4 vCPUs (Intel Xeon), summing to 9 s.", "Together these used 27 vCPU-minutes."]}}